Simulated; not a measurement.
{"formula": "Sr2Ir3PdSi4", "space_group": "P-4m2", "property": "Mössbauer parameters", "of": {"nucleus": "193Ir"}, "method": {"name": "r²SCAN", "program": "dft", "known_error": "These runs use's own PAW data, which differ from the ground state's."}, "notes": ["Spin–orbit coupling is left out, which can move the gradients at and beside Ir. In our tests it moved some heavy elements' by next to nothing, and Bi's in Bi₂Se₃ by over half."], "caution": "Some of these results are doubtful; see the notes after them.", "values": {"sites": {"Ir1": {"isomer_shift_mm_per_s": 0.41, "quadrupole_splitting_mm_per_s": 0.67, "Vzz_1e21_V_per_m2": 4.32, "asymmetry": 0, "Vzz_axis": "along c"}, "Ir2": {"isomer_shift_mm_per_s": 1.28, "quadrupole_splitting_mm_per_s": -1.24, "Vzz_1e21_V_per_m2": -7.96, "asymmetry": 0.23, "Vzz_axis": "along c (towards a neighbouring Si)"}}, "mean_isomer_shift_mm_per_s": 0.99}, "structure": {"cell": {"a": 4.236, "c": 9.923}, "sites": [["Sr", "2g", 0, 0.5, 0.2538], ["Ir", "1a", 0, 0, 0], ["Ir", "2g", 0, 0.5, 0.6244], ["Pd", "1b", 0.5, 0.5, 0], ["Si", "1c", 0.5, 0.5, 0.5], ["Si", "1d", 0, 0, 0.5], ["Si", "2g", 0, 0.5, 0.8732]], "relaxed_in": "r²SCAN", "starting_structure": "a calculated one from the Alexandria database"}, "ground_state": {"method": "r²SCAN", "program": "dft", "energy_above_hull_meV_per_atom": 84, "magnetic_order": "none"}, "notes_on_the_results": {"notes": ["The parameters are for atoms at rest. Velocities are for the γ ray of 73 keV. The splitting has the sign of eQVzz, for the ground level's tabulated quadrupole moment Q of +751 mb (Stone, IAEA, INDC(NDS)-0833, 2021). A site's number counts its element's sites in the structure's order.", "At Ir1, a coarser mesh of k-points changes the quadrupole splitting by 0.04 mm/s.", "By Löwdin's projections in the DFT code, Ir1's d orbitals hold 8.12 electrons, and dxy + dx²−y² − (dxz + dyz)/2 − dz² is −0.23, with z along the axis of Vzz; Ir2's d orbitals hold 8.14 electrons, and dxy + dx²−y² − (dxz + dyz)/2 − dz² is +0.01, with z along the axis of Vzz. These counts move charge from anions to cations, so they compare only between sites with like neighbours, and to about 0.03 electron. A positive imbalance makes Vzz more positive, but uneven p orbitals, which aren't counted, often outweigh it.", "The isomer shift is against Ir metal, from the density at the nucleus by a straight line that is fitted to the measured shifts of 7 sites. So few sites make the known error itself unsure, and five of them are complex ions, which we calculated in salts of our own choice."]}, "run_times": {"this_property": ["r²SCAN single point with electric field gradients (10 atoms, 2,250 k-points): 2.5 min on 4 vCPUs (Intel Xeon).", "r²SCAN single point with electric field gradients on a coarser k-mesh as a check (10 atoms, 1,024 k-points): 73 s on 4 vCPUs (Intel Xeon).", "r²SCAN single point (10 atoms, 486 k-points): 36 s on 4 vCPUs (AMD EPYC).", "Together these used 17 vCPU-minutes."]}}